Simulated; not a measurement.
{"formula": "Ba5V5O14", "space_group": "C2", "property": "magnetic ground state among collinear orders", "method": {"name": "r²SCAN+U (U = 1 eV on V)", "program": "dft", "known_error": "On oxides and halides with a U in our tests, it told rightly whether a magnet has a net moment or is an antiferromagnet in 158 of 184, missed measured ordered moments by 0.3 μB on average, and gave an order to 10 of 11 that really have none. Its competing phases and elements may have used one too. Put on one zero, their energies agreed within 0.13 meV per atom in nine of ten, but about one magnetic run in fifty ended in another state."}, "notes": ["The moments are spins alone, and a site's is that within a sphere whose radius is about 0.4 of its atom's shortest bond.", "A label such as V1 counts that element's sites, in the structure's order.", "In our tests on oxides, the gap in r²SCAN with a U missed measured ones by 0.5 eV on average, and was about as often too wide as too narrow."], "caution": "Some of these results are doubtful; see the notes after them.", "structure": {"cell": {"a": 10.009, "b": 5.782, "c": 12.004, "beta": 90.45}, "sites": [["Ba", "2a", 0, 0, 0], ["Ba", "4c", 0.1674, 0.5317, 0.7672], ["Ba", "4c", 0.1662, 0.5331, 0.4243], ["V", "2b", 0, 0.0288, 0.5], ["V", "4c", -0.0003, 0.0315, 0.7129], ["V", "4c", 0.1671, 0.5338, 0.1298], ["O", "4c", 0.0732, 0.2586, 0.6034], ["O", "4c", 0.0791, 0.8087, 0.599], ["O", "4c", 0.0841, 0.2816, 0.1795], ["O", "4c", 0.0826, 0.7762, 0.1972], ["O", "4c", 0.1514, 0.0359, 0.3942], ["O", "4c", 0.1659, 0.0356, 0.8075], ["O", "4c", 0.1712, 0.6029, 0.9914]], "relaxed_in": "r²SCAN+U (U = 1 eV on V)", "starting_structure": "a calculated one from the Materials Project"}, "values": {"magnetic_order": "ferromagnetic", "kind_of_order_is_decided_in_this_method": false, "net_moment_μB_per_formula_unit": 7.0, "magnetisation_T": 0.23, "site_moments_μB": {"V1": 0.92, "V2": 1.5, "V3": 0.66}, "list_of_orders": [{"order": "parallel spins", "energy_meV_per_magnetic_atom": 0}, {"order": "spins opposed in none of the V1–V2 pairs at 2.56 Å, none of the V2–V3 pairs at 3.83 Å, none at 3.85 Å, all of the V3–V3 pairs at 4.55 Å and all of the V2–V3 pairs at 6.03 Å", "energy_meV_per_magnetic_atom": 0.1}, {"order": "spins opposed in half of the V1–V2 pairs at 2.56 Å, none of the V2–V3 pairs at 3.83 Å, none at 3.85 Å, all of the V3–V3 pairs at 4.55 Å and all of the V2–V3 pairs at 6.03 Å", "energy_meV_per_magnetic_atom": 4.9}, {"order": "spins opposed in none of the V1–V2 pairs at 2.56 Å, all of the V2–V3 pairs at 3.83 Å, all at 3.85 Å, all of the V3–V3 pairs at 4.55 Å and none of the V2–V3 pairs at 6.03 Å", "energy_meV_per_magnetic_atom": 42}]}, "ground_state": {"method": "r²SCAN+U", "program": "dft", "energy_above_hull_meV_per_atom": 1}, "notes_on_the_results": {"notes": ["By their coarse meshes of k-points, the list's energies can be several meV off.", "The lowest calculated mixture of competing phases rests on the fitted energy of V, with which that metal's compounds are usually off by 0.1 eV for each of its atoms, and seldom by over 0.3. Alloys and other metal-rich compounds of V are left out in r²SCAN+U, and one of them might lower the mixture.", "The magnetic order is undecided, since the lowest states are too close to rank with confidence. One of them has opposed spins and no net moment, and the values are for another. The pairs that O bridges at over 140° are V–O–V at 3.83 Å (170 to 174°) and 3.85 Å (162°).", "This is the lowest state found from 25 collinear starts. The list's distances and energies, per V, are from rougher runs with fewer k-points, on the structure relaxed from parallel spins. With the full k-points, and relaxed only where that promised a gain, the best other state lies 0.1 meV per V higher. The gap depends on the order: in r²SCAN+U and on the same k-points, another state, with opposed spins and no net moment, has a gap that is 0.06 eV wider. The list leaves out further states, from +6.4 up.", "The electrons with a U may settle in several states, and this is the lowest that a search found in this cell."]}}